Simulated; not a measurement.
{"formula": "KPb2SbCl8", "space_group": "P2/m", "property": "orbital make-up of the electronic states", "method": {"name": "r²SCAN+rVV10, with Löwdin's projections of the states", "program": "our DFT code", "known_error": "In our tests on 61 crystals, our DFT code and VASP agreed within 0.05 eV on a centre and 1 point on a share nine times in ten, but another choice of orbitals often changes a share by 10 to 60% of itself, and typically moves a centre by 0.1 eV, or by 0.3 for an early metal's d and 0.7 for a metal's p."}, "notes": ["Our DFT code projects the states on free atoms' orbitals, made orthogonal by Löwdin's method, and our own script averages over energy, so counts and shares are approximate.", "A shell's centre is the mean energy of the middle 80% of its filled states, over all its element's atoms, and its marks are the means around their 10% and 90% points. Its count includes its share of the bonds, so a formally empty shell has one too.", "Energies are from the valence-band top, and states are counted down to −17 eV. A shell may have gaps between its marks, so its centre is a mean and needn't be a level. Weight in a distant band can pull a mark far out, and the centre too.", "The shares of the highest filled and the lowest empty state are means over any states that are degenerate with them. Those within 0.3 eV can differ, since a flatter band nearby can outweigh that state.", "The rest of the states lies in shells that aren't named, such as most elements' outer s, or in no orbital, as between the atoms. Most metals' empty p shells aren't projected on, so their neighbours' counts and shares take in part of that weight.", "These states are calculated without spin–orbit coupling, which would split Pb 6p and Sb 5p.", "The remaining notes are on the crystal's structure and ground state.", "Without spin–orbit coupling, the gap in r²SCAN+rVV10 of a halide of Tl or Pb is typically about 10% too narrow.", "With spin–orbit coupling a gap in r²SCAN+rVV10 is usually too narrow, so it needn't be nearer the real one than the gap without."], "values": {"filled_shells": {"K 3p": {"electrons_per_atom": 6.0, "centre_eV": -12.23, "lower_mark_eV": -12.3, "upper_mark_eV": -12.2}, "Pb 6s": {"electrons_per_atom": 2.0, "centre_eV": -6.63, "lower_mark_eV": -8.5, "upper_mark_eV": -1.2}, "Pb 6p": {"electrons_per_atom": 1.2, "centre_eV": null, "lower_mark_eV": null, "upper_mark_eV": -2.4}, "Sb 5s": {"electrons_per_atom": 1.9, "centre_eV": -7.45, "lower_mark_eV": -12.2, "upper_mark_eV": -0.6}, "Sb 5p": {"electrons_per_atom": 1.9, "centre_eV": null, "lower_mark_eV": null, "upper_mark_eV": -3.6}, "Cl 3p": {"electrons_per_atom": 5.5, "centre_eV": -2.5, "lower_mark_eV": -4.3, "upper_mark_eV": -1.4}}, "shares_within_0.3_eV_of_the_valence_band_top_percent": {"Cl 3p": 70, "Sb 5s": 19, "Pb 6s": 8, "Pb 6p": 1, "the rest": 2}, "shares_within_0.3_eV_of_the_conduction_band_bottom_percent": {"Sb 5p": 40, "Pb 6p": 34, "Cl 3p": 13, "the rest": 12}, "shares_of_the_highest_filled_state_percent": {"Cl 3p": 71, "Sb 5s": 18, "Pb 6s": 10, "the rest": 1}, "shares_of_the_lowest_empty_state_percent": {"Pb 6p": 40, "Sb 5p": 39, "Cl 3p": 8, "the rest": 13}}, "structure": {"cell": {"a": 6.482, "b": 8.695, "c": 6.632, "beta": 90.48}, "sites": [["K", "1a", 0, 0, 0], ["Pb", "2l", 0.5, 0.2493, 0.5], ["Sb", "1b", 0, 0.5, 0], ["Cl", "2m", 0.2599, 0, 0.6251], ["Cl", "2n", 0.2268, 0.5, 0.6649], ["Cl", "4o", 0.2464, 0.2809, 0.1418]], "relaxed_in": "r²SCAN+rVV10", "starting_structure": "a calculated one from the Alexandria database"}, "ground_state": {"method": "r²SCAN+rVV10", "program": "our DFT code", "energy_above_hull_meV_per_atom": 76, "magnetic_order": "none"}, "notes_on_the_results": {"notes": ["Part of Pb 6p lies far down, among the s bands, which pull its lower mark down to −14.9 eV, and can pull its centre too, which comes out at −5.08 eV, so neither is given as a value.", "Part of Sb 5p lies far down, among the s bands, which pull its lower mark down to −14.9 eV, and can pull its centre too, which comes out at −5.62 eV, so neither is given as a value.", "The highest energy at which K 3p holds most of the states is −12.19 eV, and the next band begins 3.00 eV above that."]}, "run_times": {"this_property": ["Our DFT code, r²SCAN+rVV10 single point with density of states (12 atoms, 48 k-points, 567-point k-mesh for the density of states): 26 s on 16 vCPUs (Intel Xeon)."]}}